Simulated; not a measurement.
{"formula": "Li2TlMnCl6", "space_group": "P-1", "property": "electric field gradients and quadrupole couplings", "method": {"name": "r²SCAN+U+rVV10 (U = 1.7 eV on Mn)", "program": "dft", "known_error": "In our tests on 74 crystals, none a known magnet or with a U, 83 quadrupole couplings lay typically 10% from the measured ones, but small ones can be far off, and in four salts with nearly degenerate d orbitals Fe's Mössbauer splittings were mostly 1.6 to 3 times too large."}, "notes": ["The gradients are for atoms at rest. Vzz is the tensor's principal value of largest size. A coupling is the size of eQVzz/h, for the isotope's tabulated quadrupole moment Q (Stone, IAEA, INDC(NDS)-0833, 2021). A site's number counts its element's sites in the structure's order.", "Spin–orbit coupling is left out, which can move the gradients at and beside Tl. In our tests it moved some heavy elements' by next to nothing, and Bi's in Bi₂Se₃ by over half.", "We haven't compared a gradient at Tl with measurement, so the known error doesn't cover it.", "The gradients are those of the magnetic state, whose order, uneven filling of the orbitals or slight distortion can give a site a gradient or an asymmetry that the structure's symmetry forbids. Where it makes a site's atoms differ, the largest is given. An NQR line leaves out the hyperfine field of that order, which would split it.", "The remaining notes are on the crystal's structure and ground state.", "In our tests on five chlorides and bromides, the gap in r²SCAN with a U was up to 1.5 eV too narrow.", "r²SCAN+U+rVV10 can choose the wrong magnetic order, or give one to a crystal that really has none."], "caution": "The crystal's structure or ground state is in some doubt; see the notes after the results.", "structure": {"cell": {"a": 6.14, "b": 6.204, "c": 8.17, "alpha": 69.66, "beta": 66.52, "gamma": 62.71}, "sites": [["Li", "2i", 0.1546, 0.166, 0.488], ["Tl", "1a", 0, 0, 0], ["Mn", "1h", 0.5, 0.5, 0.5], ["Cl", "2i", 0.1197, 0.4449, 0.6844], ["Cl", "2i", 0.2465, 0.8871, 0.3038], ["Cl", "2i", 0.4445, 0.7494, 0.6811]], "relaxed_in": "r²SCAN+U+rVV10 (U = 1.7 eV on Mn)", "starting_structure": "a calculated one from the Alexandria database"}, "values": {"sites": {"Li": {"Vzz_1e21_V_per_m2": 0.069, "asymmetry": 0.25, "isotope": "7Li", "quadrupole_coupling_size_MHz": 0.067, "highest_NQR_line_MHz": 0.034}, "Tl": {"Vzz_1e21_V_per_m2": -11.1, "asymmetry": 0.27}, "Mn": {"Vzz_1e21_V_per_m2": -4.03, "asymmetry": 0.02, "isotope": "55Mn", "quadrupole_coupling_size_MHz": 32.2, "highest_NQR_line_MHz": 9.65}, "Cl1": {"Vzz_1e21_V_per_m2": 13.9, "asymmetry": 0.18, "Vzz_axis": "towards a neighbouring Mn", "isotope": "35Cl", "quadrupole_coupling_size_MHz": 27.4, "highest_NQR_line_MHz": 13.8}, "Cl2": {"Vzz_1e21_V_per_m2": 4.87, "asymmetry": 0.13, "Vzz_axis": "towards a neighbouring Mn", "isotope": "35Cl", "quadrupole_coupling_size_MHz": 9.62, "highest_NQR_line_MHz": 4.83}, "Cl3": {"Vzz_1e21_V_per_m2": 14.3, "asymmetry": 0.09, "Vzz_axis": "towards a neighbouring Mn", "isotope": "35Cl", "quadrupole_coupling_size_MHz": 28.3, "highest_NQR_line_MHz": 14.2}}}, "ground_state": {"method": "r²SCAN+U+rVV10", "program": "dft", "energy_above_hull_meV_per_atom": 69, "magnetic_order": "ferromagnetic", "kind_of_order_is_decided_in_this_method": false}, "notes_on_the_results": {"notes": ["By Löwdin's projections, Cl1's p orbital along the axis of Vzz holds 1.68 electrons, and the two across it 1.92 each on average; Cl2's p orbital along the axis of Vzz holds 1.83 electrons, and the two across it 1.92 each on average; Cl3's p orbital along the axis of Vzz holds 1.68 electrons, and the two across it 1.92 each on average. These counts move charge from anions to cations, so they compare only between sites with like neighbours, and to about 0.03 electron. In our tests such counts followed large changes of a gradient, but not always those of about 10%.", "The remaining notes are on the crystal's structure and ground state.", "The magnetic order is undecided, since the lowest states are too close to rank with confidence.", "The gap depends on the order: in r²SCAN+U+rVV10 and on the same k-points, another state, with opposed spins and no net moment, has a gap that is 0.18 eV wider.", "The electrons with a U may settle in several states, and this is the lowest that a search found in this cell."]}, "run_times": {"this_property": ["r²SCAN+U+rVV10 single point with electric field gradients (10 atoms, 180 k-points, spin-polarised): 54 s on 16 vCPUs (Intel Xeon).", "r²SCAN+U+rVV10 single point (10 atoms, 180 k-points, spin-polarised): 20 s on 16 vCPUs (AMD EPYC).", "Together these used 20 vCPU-minutes."]}}